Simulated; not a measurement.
{"formula": "Na3Sc3TeS8", "space_group": "R-3m", "property": "electric field gradients and quadrupole couplings", "method": {"name": "r²SCAN", "program": "dft", "known_error": "In our tests on 74 crystals, 83 quadrupole couplings of various elements lay typically 10% from the measured ones, and within 25% four times in five, though small ones can be far off."}, "notes": ["The gradients are for atoms at rest. Vzz is the tensor's principal value of largest size. A coupling is the size of eQVzz/h, for the isotope's tabulated quadrupole moment Q (Stone, IAEA, INDC(NDS)-0833, 2021). A site's number counts its element's sites in the structure's order.", "Spin–orbit coupling is left out, which can move the gradients at and beside Te. In our tests it moved some heavy elements' by next to nothing, and Bi's in Bi₂Se₃ by over half.", "The remaining notes are on the crystal's structure and ground state.", "The gap in r²SCAN is typically 20 to 30% too narrow, by our tests."], "values": {"sites": {"Na": {"Vzz_1e21_V_per_m2": -0.28, "asymmetry": 0.39, "Vzz_axis": "at 42° to its shortest bond (to S)", "isotope": "23Na", "quadrupole_coupling_size_MHz": 0.703, "highest_NQR_line_MHz": 0.36}, "Sc": {"Vzz_1e21_V_per_m2": 0.39, "asymmetry": 0.31, "isotope": "45Sc", "quadrupole_coupling_size_MHz": 2.06, "highest_NQR_line_MHz": 0.438}, "Te": {"Vzz_1e21_V_per_m2": -4.85, "asymmetry": 0.0}, "S1": {"Vzz_1e21_V_per_m2": -0.23, "asymmetry": 0.0, "isotope": "33S", "quadrupole_coupling_size_MHz": 0.388, "highest_NQR_line_MHz": 0.194}, "S2": {"Vzz_1e21_V_per_m2": 9.65, "asymmetry": 0.03, "isotope": "33S", "quadrupole_coupling_size_MHz": 16.2, "highest_NQR_line_MHz": 8.1}}}, "structure": {"cell": {"a": 7.55, "c": 19.838}, "sites": [["Na", "9d", 0.5, 0, 0.5], ["Sc", "9e", 0.5, 0, 0], ["Te", "3a", 0, 0, 0], ["S", "6c", 0, 0, 0.2613], ["S", "18h", 0.1639, 0.8361, 0.5939]], "relaxed_in": "r²SCAN", "starting_structure": "a calculated one from the Alexandria database"}, "ground_state": {"method": "r²SCAN", "program": "dft", "energy_above_hull_meV_per_atom": 13, "magnetic_order": "none"}, "run_times": {"this_property": ["r²SCAN single point with electric field gradients (15 atoms, 5×5×5 k-mesh): 19 s on 4 vCPUs (Intel Xeon)."]}}